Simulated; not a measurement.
{"subject": "Diffusion of one Bi adatom on Mo(211)", "series": ["Adatoms on Mo(211), in which the adatom changes", "Bi adatoms on metals' bcc (211) faces, in which the substrate's metal changes"], "substrate": "The cell has Mo₈₄ and one adatom, in 10.89 × 13.34 Å at 90°, and is 23.2 Å high. It was cut from the bcc crystal (a = 3.143 Å in r²SCAN+rVV10), with close-packed rows along x, and its lowest 36 atoms are held. The clean slab was relaxed in each semilocal method, also from one random shake, which found nothing lower by over 0.02 eV. No other reconstruction was tried, whatever the real face does.", "method": {"r²SCAN+rVV10": "Plane-wave PAW in the DFT code, with a cutoff of 450 eV (the middle of a smooth one), 3 × 3 k-points centred on Γ, Gaussian smearing of 0.15 eV extrapolated to zero, and a dipole correction. Sites and saddles were run without spin, unless a test of each found a lower magnetic state. Each site and saddle is converged to 0.03 eV/Å on DFT's own forces, and each saddle's DFT curvature along its path is negative or nearly zero, unless a doubt says otherwise. Forces had an SCF tolerance of 1e-6 eV an atom, which is looser than the default. Each energy had the default, and the program's search for lower electronic states. In a magnetic slab that search keeps the order of the slab's moments.", "PBEsol": "Converged in the same way at its own lattice constant (-0.4%), with a cutoff of 420 eV. Its points began at r²SCAN+rVV10's, and it had no search of its own for other sites or paths.", "RPBE": "Converged in the same way at its own lattice constant (+1.0%), with a cutoff of 420 eV. Its points began at r²SCAN+rVV10's, and it had no search of its own for other sites or paths.", "search": "The learned potential PET-MAD-S v1.6.0 and then PET-OMAD-S v1.0.0, corrected to this case's 37 r²SCAN+rVV10 points, proposed the structures. From 9 unlike places it found 1 site and traced 2 paths between sites, and 4 exchanges with one surface atom, of which DFT followed the lowest if it came within about 0.6 eV of the hops. Every energy here is DFT's, but which sites a saddle joins, and the stability of each point in other directions, rest on that corrected potential.", "left_out": "The energies have no zero-point or thermal part, and no spin–orbit coupling. The cell is neutral, and the surface has no defects but those named."}, "known_errors": ["Against 87 measured barriers on flat faces, mostly of metals, r²SCAN+rVV10's median error is 26% (0.08 eV), more often too high than too low, which misses our mark of 20%. Between cases that share an adatom or a substrate and differ by over 0.1 eV, it has the right order in 169 of 186 pairs, with a mean error of 47% of the mean difference. The measurements have errors too, and those of different laboratories sometimes differ severalfold. On the 67 that all three have, the median errors are 25% in r²SCAN+rVV10, 26% in PBEsol and 19% in RPBE.", "Against 26 measured adsorption energies of metal atoms, nearly all on metals, r²SCAN+rVV10's median error is 26% (0.53 eV; always guessing the measured median gives 15%), and it binds too strongly in 21. That misses our mark of 10%.", "A harder search from other starts, begun on another potential, was made for 24 random cases of this sort. It changed none of 31 barriers by over 0.03 eV, and 2 more had a value in only one of the searches. Rearranged structures are only met by chance, and it met one over 0.1 eV below the usual search's lowest in 1 of those cases. In one its lowest site was 1.6 eV (20%) higher.", "In 15 random cases on flat metals, two more layers with a finer k-mesh and more vacuum changed barriers by a mean of 0.01 eV (2% of their mean size) and at most 0.03 eV, and adsorption energies by a mean of 0.04 eV (1% or less of their mean size) and at most 0.14 eV. In 1 case the larger cell gave no barrier. In one more the two cells' lowest sites were unlike structures, 2.8 eV apart.", "In 11 random cases on flat metals, a wider cell changed barriers by a mean of 0.01 eV (3% of their mean size) and at most 0.07 eV, and adsorption energies by a mean of 0.04 eV (1% of their mean size) and at most 0.11 eV. In one more the two cells' lowest sites were unlike structures, 1.1 eV apart."], "meanings": "An adsorption energy is from the clean slab and the free atom, and is negative where the atom binds. A barrier for hopping is the highest saddle on the lowest route that was found from the adatom's lowest site to a copy of it, less that site's energy. A structure counts as rearranged, and not as a site, if an atom of the slab has left its place, or if the adatom lies over 2 Å below where it would touch the slab from above (by covalent radii). In an exchange the adatom takes a surface atom's place, and that atom becomes the adatom. Its barrier also counts from the lowest site.", "doubts": ["Some of these results are doubtful; see the notes after them."], "energies_eV": {"barrier for hopping, in the easiest direction": {"r²SCAN+rVV10": 0.44, "PBEsol": 0.413, "RPBE": 0.365}, "barrier for hopping, in any other direction": {"r²SCAN+rVV10": 1.453, "PBEsol": 1.493, "RPBE": 1.222}, "barrier for exchange with a surface atom": {"r²SCAN+rVV10": 1.749, "PBEsol": 1.713, "RPBE": 1.557}, "adsorption energy": {"r²SCAN+rVV10": -4.809, "PBEsol": -5.07, "RPBE": -4.055}, "energy after an exchange, from the adatom's lowest site": {"r²SCAN+rVV10": 1.64}}, "agreement_between_methods": ["The barrier for hopping spans 0.075 eV among these 3 methods, or 18% of their mean size.", "The adsorption energy spans 1.015 eV among these 3 methods, or 22% of their mean size.", "Of the easiest hop and exchange, the easiest hop is lower in r²SCAN+rVV10, PBEsol and RPBE.", "They agree on the sign of each energy that more than one of them gives."], "rates_per_second": {"about": "At 25, 100, 250 and 400 °C, for crossing one copy of that saddle from the site that its barrier counts from, by transition-state theory with no tunnelling or recrossing. Every method takes r²SCAN+rVV10's prefactors, which treat the adatom alone, on a held slab, as a quantum harmonic oscillator. The prefactors haven't been checked against measurements, and an error of 0.1 eV in a barrier changes a rate 49-fold at 25 °C and 5.6-fold at 400 °C.", "hopping, in the easiest direction": {"prefactor": "1.2e12, 1.2e12, 1.2e12, 1.2e12 (from vibrations of 1.3, 2.2 and 3.1 THz at the site, and 2.3 and 3.1 THz across the saddle)", "r²SCAN+rVV10": "4.5e4, 1.4e6, 7.1e7, 6.2e8", "PBEsol": "1.3e5, 3.2e6, 1.3e8, 9.9e8", "RPBE": "8.3e5, 1.4e7, 3.7e8, 2.3e9", "fastest_over_slowest": "19, 10, 5.3, 3.6"}, "hopping, in any other direction": {"prefactor": "1.3e12, 1.3e12, 1.3e12, 1.3e12 (from vibrations of 1.3, 2.2 and 3.1 THz at the site, and 1.8 and 3.6 THz across the saddle)", "r²SCAN+rVV10": "3.7e-13, 3.2e-8, 1.3e-2, 1.8e1", "PBEsol": "7.7e-14, 9.2e-9, 5.5e-3, 8.9e0", "RPBE": "3.0e-9, 4.2e-5, 2.3e0, 9.5e2", "fastest_over_slowest": "3.8e4, 4.6e3, 4.1e2, 1.1e2"}, "exchange with a surface atom": {"prefactor": "1.2e12, 1.2e12, 1.2e12, 1.2e12 (assumed to be that for hopping in the easiest direction, so these rates may be tenfold off or more)", "r²SCAN+rVV10": "3.3e-18, 2.9e-12, 1.7e-5, 9.8e-2", "PBEsol": "1.4e-17, 8.9e-12, 3.8e-5, 1.8e-1", "RPBE": "5.9e-15, 1.1e-9, 1.2e-3, 2.7e0", "fastest_over_slowest": "1.8e3, 3.9e2, 71, 27"}}, "routes_in_r²SCAN+rVV10": {"barrier for hopping, in the easiest direction": "The route runs along the close-packed rows. On the corrected potential the route has 1 move, of 2.7 Å, and advances by (2.7, 0.0) Å.", "barrier for hopping, in any other direction": "The route runs across the close-packed rows. On the corrected potential the route has 1 move, of 4.5 Å, and advances by (0.0, 4.5) Å.", "barrier for exchange with a surface atom": "On the corrected potential the Mo atom that is pushed out ends 5.4 Å from where the adatom was, across the close-packed rows."}, "sites_and_saddles_in_r²SCAN+rVV10": {"lowest site": {"nearest_neighbours_A": "1 Mo at 2.88, 1 Mo at 2.95, 1 Mo at 2.96, 2 Mo at 3.20, 1 Mo at 3.27", "height_over_the_clean_slab's_outermost_atom_A": 1.6, "most_displaced_atom_of_the_slab": "Mo, by 0.09 Å", "adatom's_Bader_charge_e": -0.43, "adatom's_Hirshfeld_moment_muB": 0.0, "cell's_moment_muB": 0.13, "change_in_the_work_function_eV": 0.07, "atoms_around_the_adatom_A": "Bi 0.00 0.00 0.00; Mo 0.82 0.00 -2.76; Mo -1.04 2.26 -1.60; Mo -1.04 -2.26 -1.60; Mo 1.75 2.18 -1.56; Mo 1.75 -2.18 -1.56; Mo -1.94 0.00 -2.63"}, "saddle of the hop in the easiest direction": {"energy_over_the_lowest_site_eV": 0.44, "nearest_neighbours_A": "2 Mo at 2.86, 1 Mo at 2.90", "height_over_the_clean_slab's_outermost_atom_A": 1.71, "most_displaced_atom_of_the_slab": "Mo, by 0.06 Å", "adatom's_Bader_charge_e": -0.34, "adatom's_Hirshfeld_moment_muB": 0.01, "cell's_moment_muB": 0.49, "change_in_the_work_function_eV": 0.07, "adatom's_rough_share_of_the_motion_along_the_path": 0.95, "atoms_around_the_adatom_A": "Bi 0.00 0.00 0.00; Mo 0.46 2.26 -1.70; Mo 0.46 -2.26 -1.70; Mo -0.49 0.00 -2.86; Mo -2.25 -2.20 -1.69; Mo -2.25 2.20 -1.69; Mo 2.23 0.00 -2.80"}, "saddle of the hop in another direction": {"energy_over_the_lowest_site_eV": 1.453, "nearest_neighbours_A": "1 Mo at 2.75, 1 Mo at 2.76", "height_over_the_clean_slab's_outermost_atom_A": 2.39, "most_displaced_atom_of_the_slab": "Mo, by 0.08 Å", "adatom's_Bader_charge_e": -0.33, "adatom's_Hirshfeld_moment_muB": 0.01, "cell's_moment_muB": 0.42, "change_in_the_work_function_eV": 0.17, "adatom's_rough_share_of_the_motion_along_the_path": 0.99, "atoms_around_the_adatom_A": "Bi 0.00 0.00 0.00; Mo 1.42 0.00 -2.36; Mo -1.44 0.00 -2.36; Mo 0.40 -2.21 -3.47; Mo 0.40 2.21 -3.47; Mo 4.03 0.00 -2.37; Mo -4.07 0.00 -2.36"}, "saddle of the exchange": {"energy_over_the_lowest_site_eV": 1.749, "nearest_neighbours_A": "1 Mo at 2.87, 1 Mo at 2.95, 1 Mo at 2.98, 1 Mo at 3.10, 2 Mo at 3.30", "height_over_the_clean_slab's_outermost_atom_A": 1.29, "most_displaced_atom_of_the_slab": "Mo, by 1.70 Å, with its neighbours 1 Mo at 2.41, 1 Mo at 2.43, 1 Mo at 2.80 Å", "adatom's_Bader_charge_e": -0.45, "adatom's_Hirshfeld_moment_muB": 0.01, "cell's_moment_muB": 0.63, "change_in_the_work_function_eV": 0.04, "adatom's_rough_share_of_the_motion_along_the_path": 0.4, "atoms_around_the_adatom_A": "Bi 0.00 0.00 0.00; Mo -1.22 0.90 -2.44; Mo 0.21 -2.88 -0.62; Mo 1.56 0.82 -2.40; Mo 2.48 -1.36 -1.27; Mo -2.69 -1.36 -1.34; Mo -0.20 3.03 -1.28; Mo 0.60 -1.38 -3.63; Mo 2.54 3.07 -1.29"}, "end of the exchange": {"energy_over_the_lowest_site_eV": 1.64, "nearest_neighbours_A": "1 Mo at 2.88, 1 Mo at 2.89, 1 Mo at 2.91, 1 Mo at 2.97, 1 Mo at 3.11, 1 Mo at 3.17, 1 Mo at 3.19", "height_over_the_clean_slab's_outermost_atom_A": 0.69, "most_displaced_atom_of_the_slab": "Mo, by 2.90 Å, with its neighbours 1 Mo at 2.39, 1 Mo at 2.41, 1 Mo at 2.81, 1 Mo at 2.86 Å", "place": "in the place of the atom that it pushed out", "adatom's_Bader_charge_e": -0.39, "adatom's_Hirshfeld_moment_muB": 0.0, "cell's_moment_muB": 0.54, "change_in_the_work_function_eV": -0.11, "atoms_around_the_adatom_A": "Bi 0.00 0.00 0.00; Mo -1.01 2.00 -1.82; Mo -2.78 -0.27 -0.72; Mo 2.80 -0.34 -0.71; Mo 0.97 -2.78 0.39; Mo 1.75 1.89 -1.75; Mo -0.98 -2.50 -1.69; Mo 0.80 -0.29 -3.08; Mo -1.89 -0.29 -3.04; Mo 1.77 -2.53 -1.85"}}, "clean_surface": {"work_function_eV": {"r²SCAN+rVV10": 4.17, "PBEsol": 4.17, "RPBE": 3.91}, "top_layer's_d_band_centre_from_the_Fermi_level_eV": {"r²SCAN+rVV10": {"Mo": -0.21}}, "largest_Hirshfeld_moment_of_an_atom_muB": {"r²SCAN+rVV10": 0.22, "PBEsol": 0.0, "RPBE": 0.0}}, "free_atom": {"moment_muB": {"r²SCAN+rVV10": 3.0, "PBEsol": 3.0, "RPBE": 3.0}}, "notes_on_the_results": {"doubts": ["The clean slab is magnetic in r²SCAN+rVV10 (up to 0.22 μB on an atom), but not in PBEsol and RPBE. That magnetism may be an error of the functional, which its values then carry."]}, "run_times": ["r²SCAN+rVV10 relaxation of a bulk metal in the DFT code (1 atoms): 9 s on 8 vCPUs (AMD EPYC).", "r²SCAN+rVV10 relaxation of a clean slab (84 atoms): 2,131 s on 16 vCPUs (AMD EPYC).", "search for sites and paths on the learned potential PET-MAD-S v1.6.0 (85 atoms): 267 s on 8 vCPUs (Intel Xeon).", "r²SCAN+rVV10 single points that steer the search in the DFT code, 4 runs (85 atoms): 10 to 21 s each on one H100.", "search for sites and paths on the learned potential PET-OMAD-S v1.0.0, corrected to the DFT points so far, 3 runs (85 atoms): 228 to 305 s each on 8 vCPUs (AMD EPYC, Intel Xeon).", "r²SCAN+rVV10 points that settle a minimum, and its search for lower states, in the DFT code, 2 runs (85 atoms): 145 to 177 s each on one H100.", "r²SCAN+rVV10 points that settle a saddle, and its search for lower states, in the DFT code, 5 runs (85 atoms): 136 to 188 s each on one H100.", "r²SCAN+rVV10 single point of a clean slab, with the search for lower states, in the DFT code (84 atoms): 2,612 s on 16 vCPUs (AMD EPYC).", "r²SCAN+rVV10 states of a free atom in the DFT code (1 atoms): 44 s on 8 vCPUs (AMD EPYC).", "r²SCAN+rVV10 single points for the adatom's vibrations in the DFT code, 3 runs (85 atoms): 62 to 88 s each on one H100.", "PBEsol relaxation of a bulk metal in the DFT code (1 atoms): 7 s on 8 vCPUs (AMD EPYC).", "PBEsol relaxation of a clean slab, 2 runs (84 atoms): 53 to 301 s each on 16 vCPUs (AMD EPYC).", "PBEsol single point of a clean slab, with the search for lower states, in the DFT code (84 atoms): 290 s on 16 vCPUs (AMD EPYC).", "PBEsol states of a free atom in the DFT code (1 atoms): 13 s on 8 vCPUs (AMD EPYC).", "PBEsol points that settle a minimum, and its search for lower states, in the DFT code (85 atoms): 29 s on one H100.", "PBEsol points that settle a saddle, and its search for lower states, in the DFT code, 3 runs (85 atoms): 33 to 80 s each on one H100.", "RPBE relaxation of a bulk metal in the DFT code (1 atoms): 7 s on 8 vCPUs (AMD EPYC).", "RPBE relaxation of a clean slab, 2 runs (84 atoms): 43 to 375 s each on 16 vCPUs (AMD EPYC).", "RPBE single point of a clean slab, with the search for lower states, in the DFT code (84 atoms): 322 s on 16 vCPUs (AMD EPYC).", "RPBE states of a free atom in the DFT code (1 atoms): 14 s on 8 vCPUs (AMD EPYC).", "RPBE points that settle a minimum, and its search for lower states, in the DFT code (85 atoms): 37 s on one H100.", "RPBE points that settle a saddle, and its search for lower states, in the DFT code, 3 runs (85 atoms): 37 to 47 s each on one H100."]}